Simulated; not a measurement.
{"formula": "WNiPt", "space_group": "Imm2", "property": "optical response and colour of a metal", "method": {"name": "r²SCAN", "program": "dft", "known_error": "In our tests on 21 metals, its reflectance near 633 nm missed the measured one by 4 percentage points in the median, but by 19 to 28 in copper, TiN and AuAl₂, and in an earlier test by 38 in VN."}, "notes": ["The spectrum is that of independent particles, without local fields or spin–orbit coupling. The free electrons' damping isn't calculated, but taken as 0.1 eV. The transitions between bands are smeared by 0.1 eV, and their lifetimes, which would smooth peaks and dips, are left out.", "A reflectance is a flat surface's at normal incidence, and the colour is that of its mirror reflection in daylight. They and ε are means over polarisations. The film is free-standing and has that mean ε, and the sunlight is AM1.5G. The sphere is far smaller than the wavelength, and a value for a range is a mean over photon energy. The dip is the lowest clear local minimum from 390 to 750 nm, and its place is only rough.", "The lowest plasmon is taken as the first energy at which ε₁ rises through zero with an ε₂ under 2, or under 5 if that zero is sharp. The strongest peak of energy loss can lie far higher. Over 8 eV ε₁ often grazes zero, so the plasmon can be many eV wide, and another zero could have counted. Its energy hasn't been tested against measurement."], "values": {"unscreened_plasma_energy_of_free_electrons_eV": 5.37, "least_unscreened_plasma_energy_over_polarisations_eV": 3.53, "polarisation_of_plasmon_and_onset": "along a", "lowest_plasmon_eV": 14.31, "interband_onset_eV": null, "reflectance_percent": {"450 nm": 58, "550 nm": 58, "633 nm": 59, "650 nm": 59}, "permittivity_at_633_nm": {"ε1": 7.5, "ε2": 32}, "dip_in_reflectance": {"wavelength_nm": 740, "reflectance_percent": 57}, "interband_ε2": {"0.5 eV": 40, "0.75 eV": 36, "1 eV": 33, "1.25 eV": 34, "1.5 eV": 30, "2 eV": 32, "3 eV": 26, "5 eV": 9.4}, "colour_CIELAB": {"L*": 81, "a*": 1, "b*": 0, "C*": 1}, "sunlight_absorbed_by_an_opaque_piece_percent": 39, "daylight_through_a_10_nm_film_percent": 14, "width_of_hyperbolic_range_eV": 0.0, "absorption_of_a_small_sphere_in_water_um2_per_um3": {"400 to 700 nm": 8.6, "700 to 1350 nm": 3.5}, "mean_interband_ε2_from_800_to_2500_nm": 34}, "structure": {"cell": {"a": 2.724, "b": 3.771, "c": 8.023}, "sites": [["W", "2a", 0, 0, 0], ["Ni", "2a", 0, 0, 0.3423], ["Pt", "2a", 0, 0, 0.673]], "relaxed_in": "r²SCAN", "starting_structure": "a calculated one from the Alexandria database"}, "ground_state": {"method": "r²SCAN", "program": "dft", "energy_above_hull_meV_per_atom": 8, "magnetic_order": "none"}, "notes_on_the_results": {"notes": ["The free electrons' plasma energy is 5.37 eV (7.0 along a, 4.9 along b and 3.5 along c). The plasmon is given for light polarised along a, where the crystal conducts best. That polarisation's ε₁ first rises through zero at 1.71 eV, but with an ε₂ of 27 that is too damped to count as a plasmon. The lowest zero that is sharp, or has little loss, is the plasmon at 14.31 eV.", "Up to 8 eV, the mean ε₂ of the transitions between bands has a local peak of 39 at 0.5 eV. For light polarised along a, the ε₂ of the transitions between bands is already over 1 at 0.3 eV, the lowest energy that is looked at, so no onset is given. A clear window, in which it stays under 1 just above the plasmon, is looked for only where the plasmon lies under 5 eV.", "At 633 nm, by axis, ε is −2.1 + 27i along a, 10 + 30i along b and 14 + 40i along c. Depending on the polarisation, it reflects 60% along a, 56% along b and 61% along c, a contrast of 4 points by the unrounded values.", "The absorption of a small sphere of it in water has no strong, clear peak between 0.5 and 5 eV, but rises to 55 μm² per μm³ by 5 eV. The sphere's plasmon needs ε₁ near −3.5 and a small ε₂.", "From 0.55 eV to 1.70 eV, ε₁ is negative for one polarisation and positive for another, and that is the widest of several such stretches. But to count as hyperbolic it has to be larger in size than ε₂ in both, and no such range is 0.05 eV wide. Within that stretch it comes nearest at 0.72 eV, where ε is −50 + 56i along a, −8.6 + 51i along b and 19 + 22i along c."]}, "run_times": {"this_property": ["r²SCAN single point with independent-particle optics (3 atoms, 1,536 k-points, 768-point k-mesh for the optics, 55 bands, k·p interpolation between the k-points): 49 s on 4 vCPUs (AMD EPYC)."]}}